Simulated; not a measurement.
{"formula": "CsNb(PO4)2", "space_group": "C2/m", "property": "infrared spectrum", "method": {"name": "r²SCAN, from the harmonic vibrations at Γ and the Born charges", "program": "dft", "known_error": "In our tests of r²SCAN on 200 measured infrared and Raman lines of 41 crystals, half of the frequencies were within 1.6% and nine in ten within 7%, soft ones worst, but no intensity was compared with a measurement."}, "notes": ["By symmetry, the optical modes are 9Ag + 6Bg, seen in Raman spectra alone; and 7Au + 11Bu, seen in infrared spectra alone.", "Only a few kinds of bond are examined in naming a mode's motion, so it may also stretch others.", "The lines are at their harmonic, transverse frequencies. Stability away from Γ wasn't calculated. Intensities are areas, averaged over directions and for a mole of the formula as it's written. A relative one has the largest as 100, and is null where symmetry forbids the line. Brackets give the direction of the field that is absorbed. Only the main shares of the kinetic energy are given.", "The remaining notes are on the crystal's structure and ground state.", "In a wide-gap oxide of Ti, V, Nb, Ta, Mo or W, the gap in r²SCAN is typically 0 to 15% below the measured edge of absorption, by our tests."], "caution": "Some of these results are doubtful; see the notes after them.", "structure": {"cell": {"a": 8.737, "b": 5.26, "c": 8.863, "beta": 93.48}, "sites": [["Cs", "2a", 0, 0, 0], ["Nb", "2c", 0, 0, 0.5], ["P", "4i", 0.3569, 0, 0.6924], ["O", "4i", 0.2114, 0, 0.5811], ["O", "4i", 0.322, 0, 0.8535], ["O", "8j", 0.0482, 0.264, 0.3517]], "relaxed_in": "r²SCAN", "starting_structure": "a measured one from the Crystallography Open Database"}, "values": {"infrared_active_lines": 18, "strongest_line_cm-1": 873, "its_intensity_km_per_mol": 4424, "total_intensity_km_per_mol": 15581, "highest_polar_longitudinal_frequency_cm-1": 1282, "lines": [{"frequency_cm-1": 36, "symmetry": "Bg", "relative_intensity": null, "raman_active": true, "kinetic_energy": "O 100%", "motion": "turns PO₄ groups"}, {"frequency_cm-1": 50, "symmetry": "Bu (⊥ b)", "relative_intensity": 0, "raman_active": false, "kinetic_energy": "Cs 67%"}, {"frequency_cm-1": 54, "symmetry": "Au (∥ b)", "relative_intensity": 0, "raman_active": false, "kinetic_energy": "Cs 68%"}, {"frequency_cm-1": 72, "symmetry": "Bu (⊥ b)", "relative_intensity": 1, "raman_active": false, "kinetic_energy": "Cs 68%, O 17%"}, {"frequency_cm-1": 109, "symmetry": "Bg", "relative_intensity": null, "raman_active": true, "kinetic_energy": "O 89%", "motion": "turns PO₄ groups"}, {"frequency_cm-1": 128, "symmetry": "Ag", "relative_intensity": null, "raman_active": true, "kinetic_energy": "O 89%", "motion": "turns PO₄ groups"}, {"frequency_cm-1": 161, "symmetry": "Au (∥ b)", "relative_intensity": 1, "raman_active": false, "kinetic_energy": "O 97%", "motion": "turns PO₄ groups"}, {"frequency_cm-1": 162, "symmetry": "Bu (⊥ b)", "relative_intensity": 0, "raman_active": false, "kinetic_energy": "O 92%", "motion": "turns PO₄ groups"}, {"frequency_cm-1": 220, "symmetry": "Ag", "relative_intensity": null, "raman_active": true, "kinetic_energy": "O 79%, P 21%", "motion": "shifts PO₄ groups"}, {"frequency_cm-1": 225, "symmetry": "Bg", "relative_intensity": null, "raman_active": true, "kinetic_energy": "O 90%"}, {"frequency_cm-1": 226, "symmetry": "Au (∥ b)", "relative_intensity": 2, "raman_active": false, "kinetic_energy": "O 100%", "motion": "turns PO₄ groups"}, {"frequency_cm-1": 260, "symmetry": "Bu (⊥ b)", "relative_intensity": 38, "raman_active": false, "kinetic_energy": "Nb 56%, O 39%"}, {"frequency_cm-1": 273, "symmetry": "Au (∥ b)", "relative_intensity": 33, "raman_active": false, "kinetic_energy": "Nb 53%, O 46%"}, {"frequency_cm-1": 322, "symmetry": "Ag", "relative_intensity": null, "raman_active": true, "kinetic_energy": "O 71%, P 29%", "motion": "shifts PO₄ groups"}, {"frequency_cm-1": 377, "symmetry": "Bu (⊥ b)", "relative_intensity": 1, "raman_active": false, "kinetic_energy": "O 98%", "motion": "bends PO₄ groups"}, {"frequency_cm-1": 381, "symmetry": "Au (∥ b)", "relative_intensity": 8, "raman_active": false, "kinetic_energy": "O 96%", "motion": "bends PO₄ groups"}, {"frequency_cm-1": 408, "symmetry": "Bu (⊥ b)", "relative_intensity": 7, "raman_active": false, "kinetic_energy": "Nb 57%, O 35%"}, {"frequency_cm-1": 416, "symmetry": "Ag", "relative_intensity": null, "raman_active": true, "kinetic_energy": "O 98%", "motion": "bends PO₄ groups"}, {"frequency_cm-1": 438, "symmetry": "Bg", "relative_intensity": null, "raman_active": true, "kinetic_energy": "O 100%", "motion": "bends PO₄ groups"}, {"frequency_cm-1": 504, "symmetry": "Bu (⊥ b)", "relative_intensity": 8, "raman_active": false, "kinetic_energy": "O 68%, P 31%", "motion": "bends PO₄ groups"}, {"frequency_cm-1": 533, "symmetry": "Ag", "relative_intensity": null, "raman_active": true, "kinetic_energy": "O 74%, P 26%", "motion": "bends PO₄ groups"}, {"frequency_cm-1": 585, "symmetry": "Bg", "relative_intensity": null, "raman_active": true, "kinetic_energy": "O 52%, P 48%", "motion": "bends PO₄ groups"}, {"frequency_cm-1": 606, "symmetry": "Au (∥ b)", "relative_intensity": 0, "raman_active": false, "kinetic_energy": "O 54%, P 38%", "motion": "bends PO₄ groups"}, {"frequency_cm-1": 617, "symmetry": "Ag", "relative_intensity": null, "raman_active": true, "kinetic_energy": "O 60%, P 40%", "motion": "bends PO₄ groups"}, {"frequency_cm-1": 630, "symmetry": "Bu (⊥ b)", "relative_intensity": 3, "raman_active": false, "kinetic_energy": "O 51%, P 40%", "motion": "bends PO₄ groups"}, {"frequency_cm-1": 873, "symmetry": "Bu (⊥ b)", "relative_intensity": 100, "raman_active": false, "kinetic_energy": "O 69%, P 30%", "motion": "stretches P–O antisymmetrically"}, {"frequency_cm-1": 883, "symmetry": "Au (∥ b)", "relative_intensity": 99, "raman_active": false, "kinetic_energy": "O 63%, P 36%", "motion": "stretches P–O antisymmetrically"}, {"frequency_cm-1": 903, "symmetry": "Ag", "relative_intensity": null, "raman_active": true, "kinetic_energy": "O 73%, P 27%", "motion": "stretches P–O antisymmetrically"}, {"frequency_cm-1": 903, "symmetry": "Bg", "relative_intensity": null, "raman_active": true, "kinetic_energy": "O 70%, P 30%", "motion": "stretches P–O antisymmetrically"}, {"frequency_cm-1": 1034, "symmetry": "Bu (⊥ b)", "relative_intensity": 16, "raman_active": false, "kinetic_energy": "O 96%", "motion": "stretches P–O symmetrically"}, {"frequency_cm-1": 1079, "symmetry": "Ag", "relative_intensity": null, "raman_active": true, "kinetic_energy": "O 100%", "motion": "stretches P–O symmetrically"}, {"frequency_cm-1": 1219, "symmetry": "Bu (⊥ b)", "relative_intensity": 33, "raman_active": false, "kinetic_energy": "O 59%, P 41%", "motion": "stretches P–O antisymmetrically"}, {"frequency_cm-1": 1281, "symmetry": "Ag", "relative_intensity": null, "raman_active": true, "kinetic_energy": "O 57%, P 43%", "motion": "stretches P–O antisymmetrically"}]}, "ground_state": {"method": "r²SCAN", "program": "dft", "energy_above_hull_meV_per_atom": 0, "magnetic_order": "none"}, "notes_on_the_results": {"notes": ["The second strongest line, at 883 cm⁻¹, is 99% as strong as the strongest, so a small error could make them change places.", "The Born charges, as means over directions and each element's atoms, are 1.36 for Cs, 6.61 for Nb, 4.48 for P and −2.12 for O. A line's dipole needn't follow from the mean Born charges, since their principal values run from 4.66 to 7.72 for Nb, from 3.45 to 5.05 for P and from −4.93 to −0.84 for O."]}, "run_times": {"this_property": ["r²SCAN DFPT Γ-point phonons, permittivity and Born charges with their ground state (12 atoms, 50 k-points, further k-points of its own for the field's response): 22 s on 16 vCPUs (AMD EPYC)."]}}